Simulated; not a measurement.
{"formula": "Mn3As", "space_group": "I4/mmm", "property": "relaxed structure and formation energy", "method": {"name": "r²SCAN", "program": "dft", "known_error": "On magnetic metals in our tests, it missed measured formation enthalpies by 0.08 eV per atom and volumes by 2% on average. Its competing phases and elements may have used any of our builds. Put on one zero, their energies agreed within 0.13 meV per atom in nine of ten, but about one magnetic run in fifty ended in another state."}, "notes": ["A learned potential took the relaxation's first steps, and DFT finished it. No distortion of lower symmetry was looked for, except any that an order of spins or orbitals brings, so the crystal may be unstable against one.", "The hull is built from a list of measured and predicted phases of these elements, in the same method. Most of those were relaxed by a learned potential and then loosely by DFT, which in a few left the potential's cell as it was.", "In our tests the cohesive energies of 22 transition metals missed by 0.4 eV per atom on average, and a compound carries its elements' errors in proportion.", "The states at the Fermi level are averaged over about 0.1 eV.", "A label such as Mn1 counts that element's sites, in the structure's order.", "The formation energy is relative to antiferromagnetic δ-Mn (lower in r²SCAN than its usual form) and black As (not its usual form).", "r²SCAN can give a metal moments that are too large, or that the real one lacks, and can choose the wrong order.", "r²SCAN's large moments on Mn made several metals' volumes over 5% too large in our tests."], "structure": {"cell": {"a": 3.778, "c": 7.87}, "sites": [["Mn", "2a", 0, 0, 0], ["Mn", "4d", 0, 0.5, 0.25], ["As", "2b", 0, 0, 0.5]], "relaxed_in": "r²SCAN", "before_relaxation": {"source": "a calculated one from the Alexandria database", "space_group": "Fm-3m", "cell": {"a": 5.718}, "sites": [["Mn", "4a", 0, 0, 0], ["Mn", "8c", 0.25, 0.25, 0.25], ["As", "4b", 0.5, 0.5, 0.5]]}}, "values": {"formation_energy_eV_per_atom": -0.153, "energy_above_hull_meV_per_atom": 122, "cohesive_energy_eV_per_atom": 3.29, "band_gap_eV": 0.0, "states_at_fermi_level_per_eV_per_atom": 0.53, "unenhanced_sommerfeld_coefficient_mJ_per_K2_per_mol_of_atoms": 1.25, "density_g_per_cm3": 7.09, "volume_Å3_per_atom": 14.04, "magnetic_order": "ferrimagnetic", "kind_of_order_is_decided_in_this_method": true, "net_moment_μB_per_formula_unit": 2.64, "dimensions_of_bonding": 3, "is_polar": false, "nearest_neighbours_Å": {"Mn–As": 2.67, "Mn–Mn": 2.67}, "neighbours": {"Mn1": "4 As at 2.67 Å and 8 Mn at 2.73 Å", "Mn2": "8 Mn (4 at 2.67 and 4 at 2.73 Å) and 4 As at 2.73 Å", "As": "12 Mn (4 at 2.67 and 8 at 2.73 Å) [AsMn₁₂ cuboctahedron]"}, "lowest_mixture_of_other_formulas": [{"formula": "Mn2As", "space_group": "P4/nmm", "share_of_atoms": 0.75, "formation_energy_eV_per_atom": -0.364, "structure_is_from": "the Materials Project"}, {"formula": "Mn", "share_of_atoms": 0.25}], "energy_above_that_mixture_meV_per_atom": 120}, "notes_on_the_results": {"notes": ["The crystal's relaxation began in space group Fm-3m with 4 atoms in the primitive cell, and didn't keep that symmetry.", "Through its 4 As, Mn1 shares edges with 12 Mn, and corners with 20 Mn (Mn–As–Mn 119 to 180°). Through its 4 As, Mn2 shares edges with 10 Mn, and corners with 24 Mn (Mn–As–Mn 88 to 180°).", "The crystal lies 122 meV per atom above another structure of this formula, one from the Materials Project in space group Cmcm. That structure has a formation energy of −0.275 eV per atom and 15.3 Å³ per atom, and is listed with 8 atoms in its primitive cell. On its own mesh of k-points, that structure's gap is zero in r²SCAN (a full calculation may find another magnetic order, and a gap that differs by about 1 eV). The Materials Project or the COD lists a sample in that space group."]}, "run_times": {"relaxation_and_ground_state": ["The learned potential PET-OMat, first guess at the structure, which DFT may not use (4 atoms): 9 s on 4 vCPUs (AMD EPYC).", "r²SCAN single point, 33 runs (spin-polarised): from 5 s (4 atoms, 9×9×9 k-mesh, light settings) to 33 s (8 atoms, 810 k-points) on 4 vCPUs (Intel Xeon), summing to 6.5 min.", "r²SCAN relaxation, 2 runs (4 atoms, 9×9×9 k-mesh, spin-polarised): 15 s (6 steps) and 16 s (7 steps) on 4 vCPUs (Intel Xeon).", "r²SCAN relaxation, 6 runs (spin-polarised): from 11 s (4 atoms, 16×16×16 k-mesh, 5 steps) to 28 s (8 atoms, 392 k-points, 15 steps) on 16 vCPUs, summing to 1.8 min.", "r²SCAN single point, 20 runs (spin-polarised): from 7 s (4 atoms, 5×5×5 k-mesh) to 52 s (8 atoms, 300 k-points, light settings) on 4 vCPUs (Intel Xeon), summing to 5.5 min.", "r²SCAN relaxation, 10 runs (4 atoms, spin-polarised): from 10 s (800 k-points, 2 steps) to 1.7 min (3,888 k-points, 6 steps) on 4 vCPUs (Intel Xeon), summing to 6.8 min.", "r²SCAN single point with band energies (4 atoms, 1,600 k-points, bands at 301 k-points, spin-polarised): 23 s on 4 vCPUs (Intel Xeon).", "Together these used 1.8 vCPU-hours."]}}